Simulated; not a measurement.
{"formula": "C7H5ClO3", "space_group": "P2_1/c", "property": "electric field gradients and quadrupole couplings", "method": {"name": "r²SCAN+rVV10", "program": "dft", "known_error": "In our tests on 74 crystals, 83 quadrupole couplings of various elements lay typically 10% from the measured ones, and within 25% four times in five, though small ones can be far off."}, "notes": ["The gradients are for atoms at rest. Vzz is the tensor's principal value of largest size. A coupling is the size of eQVzz/h, for the isotope's tabulated quadrupole moment Q (Stone, IAEA, INDC(NDS)-0833, 2021). A site's number counts its element's sites in the structure's order.", "Our tests had no ²H. Where water or a CH₃, NH₃ or NH₄ group turns, a measured coupling is an average, and can be far smaller.", "The remaining notes are on the crystal's structure and ground state.", "In a crystal of molecules, the gap in r²SCAN+rVV10 was typically 35 to 45% narrower than by G₀W₀ in our tests."], "caution": "Some of these results are doubtful; see the notes after them.", "structure": {"cell": {"a": 3.639, "b": 14.451, "c": 12.592, "beta": 95.91}, "sites": [["C", "4e", 0.028, 0.2283, 0.0104], ["C", "4e", 0.0543, 0.2, 0.4365], ["C", "4e", 0.0864, 0.7141, 0.1714], ["C", "4e", 0.131, 0.6447, 0.5197], ["C", "4e", 0.2467, 0.7011, 0.7025], ["C", "4e", 0.2349, 0.1133, 0.4679], ["C", "4e", 0.2644, 0.6325, 0.6267], ["H", "4e", 0.0604, 0.0956, 0.2879], ["H", "4e", 0.1366, 0.2388, 0.0928], ["H", "4e", 0.1507, 0.5896, 0.4625], ["H", "4e", 0.3518, 0.69, 0.7851], ["H", "4e", 0.4942, 0.0442, 0.5801], ["O", "4e", 0.0692, 0.6494, 0.2468], ["O", "4e", 0.2679, 0.0497, 0.4022], ["O", "4e", 0.3634, 0.1052, 0.5688], ["Cl", "4e", 0.4559, 0.5268, 0.6663]], "relaxed_in": "r²SCAN+rVV10", "starting_structure": "a measured one from the Crystallography Open Database"}, "values": {"sites": {"C1": {"Vzz_1e21_V_per_m2": 3.5, "asymmetry": 0.2}, "C2": {"Vzz_1e21_V_per_m2": -0.92, "asymmetry": 0.34}, "C3": {"Vzz_1e21_V_per_m2": -3.46, "asymmetry": 0.34}, "C4": {"Vzz_1e21_V_per_m2": 2.07, "asymmetry": 0.44}, "C5": {"Vzz_1e21_V_per_m2": 1.58, "asymmetry": 0.25}, "C6": {"Vzz_1e21_V_per_m2": 3.52, "asymmetry": 0.9}, "C7": {"Vzz_1e21_V_per_m2": -3.88, "asymmetry": 0.33}, "H1": {"Vzz_1e21_V_per_m2": 3.07, "asymmetry": 0.16, "isotope": "2H", "quadrupole_coupling_size_MHz": 0.212, "highest_NQR_line_MHz": 0.168}, "H2": {"Vzz_1e21_V_per_m2": 2.87, "asymmetry": 0.04, "isotope": "2H", "quadrupole_coupling_size_MHz": 0.198, "highest_NQR_line_MHz": 0.151}, "H3": {"Vzz_1e21_V_per_m2": 2.89, "asymmetry": 0.07, "isotope": "2H", "quadrupole_coupling_size_MHz": 0.2, "highest_NQR_line_MHz": 0.154}, "H4": {"Vzz_1e21_V_per_m2": 2.84, "asymmetry": 0.08, "isotope": "2H", "quadrupole_coupling_size_MHz": 0.196, "highest_NQR_line_MHz": 0.151}, "H5": {"Vzz_1e21_V_per_m2": 2.51, "asymmetry": 0.15, "isotope": "2H", "quadrupole_coupling_size_MHz": 0.173, "highest_NQR_line_MHz": 0.137}, "O1": {"Vzz_1e21_V_per_m2": 14.0, "asymmetry": 0.55, "isotope": "17O", "quadrupole_coupling_size_MHz": 8.67, "highest_NQR_line_MHz": 2.47}, "O2": {"Vzz_1e21_V_per_m2": -11.8, "asymmetry": 0.66, "isotope": "17O", "quadrupole_coupling_size_MHz": 7.27, "highest_NQR_line_MHz": 2.04}, "O3": {"Vzz_1e21_V_per_m2": 12.8, "asymmetry": 0.24, "isotope": "17O", "quadrupole_coupling_size_MHz": 7.93, "highest_NQR_line_MHz": 2.35}, "Cl": {"Vzz_1e21_V_per_m2": 34.7, "asymmetry": 0.16, "Vzz_axis": "towards a neighbouring C", "isotope": "35Cl", "quadrupole_coupling_size_MHz": 68.5, "highest_NQR_line_MHz": 34.4}}}, "ground_state": {"method": "r²SCAN+rVV10", "program": "dft", "energy_above_hull_meV_per_atom": 192, "magnetic_order": "none"}, "notes_on_the_results": {"notes": ["By Löwdin's projections, Cl's p orbital along the axis of Vzz holds 1.27 electrons, and the two across it 1.93 each on average. These counts move charge from anions to cations, so they compare only between sites with like neighbours, and to about 0.03 electron. In our tests such counts followed large changes of a gradient, but not always those of about 10%.", "Where the asymmetry is near 1, Vzz's sign and axis say little."]}, "run_times": {"this_property": ["r²SCAN+rVV10 single point with electric field gradients (64 atoms, 64 k-points): 45 s on 16 vCPUs (Intel Xeon).", "r²SCAN+rVV10 single point (64 atoms, 64 k-points): 39 s on 16 vCPUs (Intel Xeon).", "Together these used 22 vCPU-minutes."]}}